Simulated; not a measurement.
{"formula": "ZnTeO4", "space_group": "Pnc2", "property": "band gap under pressure", "method": {"name": "r²SCAN, from cells of slightly less and more volume with the shape and atoms relaxed, at 0 K", "program": "dft", "known_error": "In our tests of r²SCAN on nine mostly stiff crystals without moments, the gap's dE/d ln V was on average 1.0 eV from the measured one and its dE/dP 7 meV per GPa, though a soft crystal's error per GPa can be many times that."}, "notes": ["The slopes leave out spin–orbit coupling, which can change them.", "The remaining notes are on the crystal's structure and ground state.", "The gap of an oxide of Zn, Cd, In or tetravalent Sn in r²SCAN is often half the real one."], "values": {"gap_slope_with_pressure_meV_per_GPa": 26.7, "gap_slope_with_log_volume_eV": -4.33, "least_direct_gap_slope_with_log_volume_eV": -4.33, "hydrostatic_bulk_modulus_GPa": 162}, "structure": {"cell": {"a": 5.148, "b": 4.609, "c": 5.583}, "sites": [["Zn", "2a", 0, 0, 0], ["Te", "2b", 0.5, 0, 0.324], ["O", "4c", 0.1933, 0.2094, 0.2903], ["O", "4c", 0.3411, 0.7439, 0.5619]], "relaxed_in": "r²SCAN", "starting_structure": "a calculated one from the Alexandria database"}, "ground_state": {"method": "r²SCAN", "program": "dft", "energy_above_hull_meV_per_atom": 23, "band_gap_eV": 1.1, "band_gap_with_spin_orbit_eV": 1.1, "magnetic_order": "none"}, "notes_on_the_results": {"notes": ["With 2% less and more volume (steps of 0.02 in ln V), and the shape and atoms relaxed, the pressure changes by +3.41 and −3.07 GPa, which is a bulk modulus of 162 GPa. Each 1% of volume changes a by 0.38%, b by 0.33% and c by 0.29%.", "The r²SCAN gap changes by +88 meV when squeezed and by −85 meV when stretched, so dE/d ln V is −4.33 eV and dE/dP is 26.7 meV per GPa.", "The gap stays direct, so the least direct gap has nearly the same slope.", "The remaining notes are on the crystal's structure and ground state.", "The crystal lies 23 meV per atom above another structure of this formula, one built by analogy with a form of CuTeO₄, in space group Pbcn."]}, "run_times": {"this_property": ["r²SCAN relaxation in a fixed cell, 6 runs (12 atoms, 300 k-points): from 10 s (2 steps) to 13 s (4 steps) on 16 vCPUs (AMD EPYC), summing to 71 s.", "r²SCAN single point with band energies, 3 runs (12 atoms, 72 k-points, bands at 66 k-points): 13 to 16 s each on 4 vCPUs, summing to 45 s.", "Together these used 22 vCPU-minutes."]}}